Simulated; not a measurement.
{"formula": "Na2CePrSe4", "space_group": "P2/m", "property": "band gap", "method": {"name": "HSE06, without phonons or spin–orbit coupling", "program": "our DFT code", "known_error": "We have no test on such magnets, and in our tests on 44 magnetic insulators of 3d metals HSE06 missed the measured gap by 0.7 eV on average."}, "notes": ["Whether the gap is direct is judged in the zone of the magnetic cell, which is twice as large as the crystal's primitive cell and folds its bands.", "Real 4f levels can lie within the gap, and absorb light below it.", "The remaining notes are on the crystal's structure and ground state.", "Pr is calculated as trivalent, with its 4f electrons held in the core, so their moment and levels are left out. Its PAW file is pslibrary's, regenerated with an added f projector that was set by agreement with VASP.", "r²SCAN leaves the 4f electron of trivalent Ce at the Fermi level, which can make an insulator a metal. A partly filled 4f shell has several states in r²SCAN, and a calculation can end in one that is up to 0.1 eV per atom above the lowest.", "r²SCAN+rVV10 can choose the wrong magnetic order, or give one to a crystal that really has none."], "caution": "The crystal's structure or ground state is in some doubt; see the notes after the results.", "values": {"band_gap_eV": 2.69, "gap_type": "direct", "least_direct_gap_eV": 2.69}, "structure": {"cell": {"a": 7.297, "b": 4.291, "c": 7.432, "beta": 109.84}, "sites": [["Na", "1a", 0, 0, 0], ["Na", "1f", 0, 0.5, 0.5], ["Ce", "1e", 0.5, 0.5, 0], ["Pr", "1g", 0.5, 0, 0.5], ["Se", "2m", 0.2591, 0, 0.7534], ["Se", "2n", 0.2584, 0.5, 0.2523]], "relaxed_in": "r²SCAN+rVV10", "starting_structure": "a calculated one from the Alexandria database"}, "ground_state": {"method": "r²SCAN+rVV10", "program": "our DFT code", "energy_above_hull_meV_per_atom": 0, "band_gap_eV": 0.83, "magnetic_order_without_the_4f_moments_of_Pr": "antiferromagnetic", "kind_of_order_is_decided_in_this_method": false}, "notes_on_the_results": {"notes": ["The remaining notes are on the crystal's structure and ground state.", "The magnetic order is undecided, since the lowest states are too close to rank with confidence."]}, "run_times": {"this_property": ["Our DFT code, HSE06 single point with band energies (16 atoms, 20 k-points, bands at 7 k-points, spin-polarised): 14 min on 16 vCPUs (Intel Xeon)."]}}